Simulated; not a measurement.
{"step": "SiCl2SiCl3* → SiCl3* + SiCl2*", "covered_by": "Si*, 12 in the cell, or 8.8 a nm²", "face": "C54-TiSi₂(111)", "about": "Part of a network of reactions for the thermal atomic layer deposition of TiSi2 on itself. The slab was cut from the crystal at rev-vdW-DF2's lattice (a = 4.805, b = 8.267, c = 8.541 Å), and is 6.9 Å thick, with its lowest 42% of atoms held and Si outermost. In rev-vdW-DF2 it had the lowest surface energy of 26 endings of 9 low-index faces that aren't polar, each in its smallest cell, at chemical potentials midway between those of the film's equilibria with its two neighbouring solids. In rev-vdW-DF2's tests of this slab with Cl, CO and an adatom, a finer k-mesh than the energies' moved an energy of adsorption by up to 0.01 eV (1.1%), a wider cell (where the site was the same) by 0.006 eV (0.5%), and more held layers by 0.04 eV (3.5%), where the percentages are of those energies' mean size. The film is taken to be this form of the crystal, though it may grow in another, or be amorphous.", "method": "Plane-wave PAW DFT in our DFT code. rev-vdW-DF2 made the structures and vibrations, from starts that learned potentials proposed, and r²SCAN+rVV10, optB88-vdW and RPBE are single points on those structures. optB88-vdW is close kin to rev-vdW-DF2, so their agreement shows little. RPBE has no dispersion, so it binds large fragments too weakly, to the slab and to each other. A star marks what is adsorbed. Energies are electronic, with no zero-point energy unless they say so. PET-MAD ran with D3 dispersion. The slab is Ti24Si48, with its lowest 30 atoms held, in a cell of 1.36 nm² by 27.5 Å, with a dipole correction. Its k-mesh is 2×2 shifted for structures and 3×3 for energies, which are extrapolated from a Gaussian smearing of 0.2 eV. Each energy had a search for lower electronic states. rev-vdW-DF2's also tested for a magnet, and the other methods have spin only where it found one. In a bond or a structure the slab's atoms are marked (s) and the layer's (l), and z is from the slab's highest atom under the layer alone. Atoms count as bonded within 1.22 times the sum of their covalent radii plus 0.1 Å, and hollows of different stacking aren't told apart. Wavenumbers are with the slab held still, so by the reduced mass the stretch of a bond to one of its atoms is too low, by up to about half where that atom is much the lighter. The layer is held still too, so the stretch of a heavy atom's bond to one of its light atoms can be several times too low. The layer serves as the surface. Its atoms stay near their places in the lowest arrangement found in which all touch the slab, and none of the slab's moves by over about 1.8 Å. Each energy is taken against that layer alone. Whatever the equation names is added to the whole layer. Whether such a layer would form, or last at a process's temperature, isn't tested here. Each reactant and product is at its lowest found, in a cell of its own with the whole layer.", "the_layer_alone_in_rev-vdW-DF2": {"copies_by_their_bonds": {"Si to 4 Si and 2 Ti": 6, "Si to 2 Si and 1 Ti": 6}, "contacts_of_bonding_length_between_copies": {"Si–Si": 12}, "it_rebuilds_the_face": "It moves atoms of the slab by up to about 1.2 Å."}, "search": "The learned potential PET-MAD began 18 scans and 40 guesses with the bonds half made, and refined the lowest. DFT tried 3 of its lowest paths, and a lower one may exist. Moves between sites are taken to be faster than the step.", "known_errors": ["Against 15 barriers of small molecules on Ru, Rh, Ir and NiAl, derived from measurements (three are those of functionals that match molecular beams, one of them RPBE), the mean absolute error was 0.41 eV (46% of the mean size) in rev-vdW-DF2, 0.50 (55%) in r²SCAN+rVV10, 0.35 (39%) in optB88-vdW and 0.16 (18%) in RPBE. On average rev-vdW-DF2 put the 7 from the gas 0.56 eV (77%) too low, the 5 splittings on the surface 0.29 eV (31%) too low and the 3 recombinations 0.28 eV (22%) too high. In rev-vdW-DF2, 29 differences between them of over 0.2 eV (0.87 on average) were 58% off, and 86% had the right sign. So rev-vdW-DF2 missed our pass mark (0.2 eV and 25%, with differences under 50% off and 85% right in sign). RPBE met it. Trends between faces are barely tested. No measured case had a halogen, a precursor or a large ligand, or was on Mo or a silicide.", "That check is of clean faces. Among spectators only two values were checked, water's binding among O on Ru and CO's barrier to burning among O on Rh (with 0.44 of a layer, against the measured 0.5), and the mean absolute error was 0.18 eV (20% of the mean size) in rev-vdW-DF2, 0.33 (37%) in r²SCAN+rVV10, 0.18 (21%) in optB88-vdW and 0.27 (30%) in RPBE. These are too few for a pass.", "A lower arrangement may exist. A fragment that is no step's reactant has seldom had such a start.", "Of 161 random states and tops on covered faces, a search twice as long from another seed found one lower by over 0.1 eV for 29 (18%), by 1.12 eV at most, and only a higher one for 25. It found one for 1 of the 2 that had none.", "In 14 random cases with no spin in the narrower cells, VASP's r²SCAN+rVV10 gave the saddles' heights over their two ends within 0.008 eV of this program's on average (1.0% of their mean size), and 0.04 eV at worst."], "outcome": "The top is a saddle that was converged on DFT's forces, with a negative curvature along its mode. DFT relaxations from its two sides gave the structures before and after it. Those could stop at 0.05 eV/Å, so either may be a shelf and no true minimum.", "top_above_the_reactants_eV": {"covered": {"rev-vdW-DF2": 1.01, "r²SCAN+rVV10": 1.15, "optB88-vdW": 1.08, "RPBE": 1.27, "range": "0.26 eV, 23% of their mean size (0.14 eV without RPBE)"}, "clean": {"rev-vdW-DF2": 0.52, "r²SCAN+rVV10": 0.58, "optB88-vdW": 0.57, "RPBE": 0.61}}, "top_above_the_products_eV": {"covered": {"rev-vdW-DF2": 1.27, "r²SCAN+rVV10": 1.53, "optB88-vdW": 1.28, "RPBE": 1.41, "range": "0.26 eV, 19% of their mean size (0.26 eV without RPBE)"}, "clean": {"rev-vdW-DF2": 0.77, "r²SCAN+rVV10": 0.77, "optB88-vdW": 0.72, "RPBE": 0.76}}, "reaction_energy_eV": {"covered": {"rev-vdW-DF2": -0.26, "r²SCAN+rVV10": -0.38, "optB88-vdW": -0.2, "RPBE": -0.14, "range": "0.24 eV, 98% of their mean size (0.18 eV without RPBE)", "signs": "agree"}, "clean": {"rev-vdW-DF2": -0.24, "r²SCAN+rVV10": -0.19, "optB88-vdW": -0.15, "RPBE": -0.16}}, "rise_of_the_top_from_the_clean_face_eV": {"rev-vdW-DF2": 0.71, "r²SCAN+rVV10": 0.67, "optB88-vdW": 0.67, "RPBE": 0.6, "range": "0.11 eV, 17% of their mean size (0.04 eV without RPBE)", "signs": "agree"}, "rates": {"about": "By transition-state theory, at kT/h over the highest in free energy of the top and the two sides, with no tunnelling, diffusion or count of equivalent paths. Where two fragments meet, a constant is per site, and is to be multiplied by both coverages. The adsorbate's atoms vibrate harmonically on a rigid slab, with imaginary modes and those under 50 cm⁻¹ raised to that, which understates the entropy of what is loosely bound. They leave out the layer's own vibrations and the entropy of its arrangements.", "°C": [200, 300, 400], "forward": {"rev-vdW-DF2_zero_point_change_to_the_top_eV": -0.05, "rev-vdW-DF2_prefactor_over_the_top_at_300_°C_per_s": "4.0e+12", "log10_rate_constant_per_s": {"rev-vdW-DF2": [2.3, 4.1, 5.4], "r²SCAN+rVV10": [0.7, 2.9, 4.3], "optB88-vdW": [1.5, 3.5, 4.9], "RPBE": [-0.5, 1.8, 3.5], "range": [2.8, 2.3, 1.9], "range_without_RPBE": [1.6, 1.2, 1.1]}}, "backward": {"rev-vdW-DF2_zero_point_change_to_the_top_eV": -0.04, "rev-vdW-DF2_prefactor_over_the_top_at_300_°C_per_s": "7.1e+12", "log10_rate_constant_per_s": {"rev-vdW-DF2": [-0.3, 2.0, 3.7], "r²SCAN+rVV10": [-3.1, -0.2, 1.8], "optB88-vdW": [-0.4, 1.9, 3.6], "RPBE": [-1.8, 0.8, 2.7], "range": [2.8, 2.2, 1.9], "range_without_RPBE": [2.8, 2.2, 1.9]}}}, "in_rev-vdW-DF2": {"apart": {"SiCl2SiCl3*": "Si to 1 Si", "SiCl3*": "Si to 1 Si", "SiCl2*": "Si to 2 Si"}, "along_the_path": {"before": {"eV_against_the_top_on_the_structures_mesh": -0.51, "parting_Si2–Si4_Å": 2.38, "bonded": "Si to 1 Si"}, "top": {"eV_against_the_top_on_the_structures_mesh": 0.0, "parting_Si2–Si4_Å": 2.73, "bonded": "Si to 2 Si; Si to 1 Si"}, "after": {"eV_against_the_top_on_the_structures_mesh": -0.96, "parting_Si2–Si4_Å": 4.35, "bonded": "Si to 2 Si; Si to 1 Si"}}, "at_the_top": {"bonds_to_the_slab_Å": {"Si2–Si(l)": [2.53, 2.54], "Si4–Si(l)": [2.48]}, "own_bonds_Å": {"Cl1–Si2": 2.09, "Si2–Cl3": 2.11, "Si2–Si4": 2.73, "Si4–Cl5": 2.1, "Si4–Cl6": 2.14, "Si4–Cl7": 2.1}, "bader_charge_e": -0.3, "bader_charges_e": {"Cl1": -0.72, "Si2": 1.36, "Cl3": -0.72, "Si4": 1.9, "Cl5": -0.73, "Cl6": -0.71, "Cl7": -0.69}, "work_function_eV": {"the_layer_alone": 5.03, "with_it": 5.74}, "wavenumbers_cm-1": "57i 25 32 39 53 70 89 93 109 112 124 140 155 188 194 240 388 428 464 495 508", "structure_Å": "Cl1 0.00 0.00 3.90; Si2 0.69 -1.58 2.73; Cl3 2.50 -2.42 3.43; Si4 -0.96 -3.63 3.45; Cl5 -2.85 -2.72 3.44; Cl6 -1.25 -5.73 3.73; Cl7 -0.24 -3.24 5.39; Si(l) -0.10 -1.89 0.34; Si(l) 2.00 -0.20 1.06; Si(l) -0.96 -4.17 1.03"}}, "run_times": ["a search for a fragment's layers with the learned potential PET-MAD (102 atoms): 2,171 s on 16 vCPUs (AMD EPYC).", "anneals by molecular dynamics, and relaxations with a learned potential, and not DFT (84 atoms): 143 s on one shared H100.", "relaxations with a learned potential, and not DFT (84 atoms): 1 s on one shared H100.", "rev-vdW-DF2 relaxation of a slab in our DFT code, 2 runs (84 atoms): 62 to 68 s each on 16 vCPUs (AMD EPYC).", "rev-vdW-DF2 single point on a slab in our DFT code, with a search for lower electronic states, 4 runs (84 to 91 atoms): 19 to 460 s each on 16 vCPUs (AMD EPYC, Intel Xeon).", "a search for a fragment's poses with the learned potential PET-MAD (91 atoms): 532 s on 16 vCPUs (AMD EPYC).", "a search for a step's saddles with the learned potential PET-MAD (91 atoms): 732 s on 16 vCPUs (AMD EPYC).", "rev-vdW-DF2 search for a saddle and its ends in our DFT code, with the learned potential PET-MAD choosing the steps (91 atoms): 633 s on 16 vCPUs (AMD EPYC).", "r²SCAN+rVV10 single point on a slab in our DFT code, with a search for lower electronic states, 2 runs (84 to 91 atoms): 150 to 252 s each on 16 vCPUs (AMD EPYC, Intel Xeon).", "optB88-vdW single point on a slab in our DFT code, with a search for lower electronic states, 2 runs (84 to 91 atoms): 48 to 75 s each on 16 vCPUs (AMD EPYC, Intel Xeon).", "RPBE single point on a slab in our DFT code, with a search for lower electronic states, 2 runs (84 to 91 atoms): 47 to 57 s each on 16 vCPUs (Intel Xeon).", "rev-vdW-DF2 force constants of an adsorbate by finite differences in our DFT code, 2 runs (91 atoms): 255 to 1,257 s each on 16 vCPUs (AMD EPYC, Intel Xeon)."]}